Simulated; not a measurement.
{"material": "amorphous SiO₂/largely crystalline HfO₂ with an oxide layer of 50% Dy and 50% Sm", "family": "dipole layers between amorphous silica and largely crystalline hafnia", "design": {"dopant": "Dy", "codopant": "Sm", "share": 50}, "added_cations_1e14_per_cm2": {"Dy": 3.63, "Sm": 3.63}, "method": "Learned potentials made this structure. NEP89 quenched the two films, and PET-MAD relaxed them, and then, with every mass set to 25 u, melted the middle of the stack at 5000 K, held it at 3200 K for 4.5 ps, cooled it to 1400 K in 9 ps and then to 100 K, and relaxed it. r²SCAN in our DFT code at 500 eV (PAW, Γ point, dipole correction) then relaxed it for up to 12 steps, towards 0.12 eV/Å. Atoms tagged 0 stayed where the potentials put them, and those tagged 2 moved as one body. The undoped stacks' and crystalline oxides' values were calculated beforehand in our DFT code, with the same PAW files. A threshold shift is the vacuum step of a blank, which is the same stack with a layer of HfO₂, less this stack's. The learned potential is poor for open 4f shells, so it melted Y in place of Dy, and only the DFT relaxation tells the two apart. There Dy is trivalent, with its 4f electrons held in the core, so their levels are left out of the gap. The learned potential is poor for open 4f shells, so it melted Y in place of Sm, and only the DFT relaxation tells the two apart. There Sm is trivalent, with its 4f electrons held in the core, so their levels are left out of the gap.", "check_against_measurements": "This method missed its check: for six elements, differences between mean shifts were 0.32 V off, where 0.25 was allowed and predicting no change gives 0.44. That supports a large change's direction, and not its size. The other quantities are unchecked. Measured with Dy alone, in other stacks: about −0.25 V from a 1 nm cap, of which an unknown share reached the interface (Van Elshocht et al., Journal of Vacuum Science and Technology B 27, 209, 2009). No measured shift was compared for Sm.", "limits": "There is no silicon channel, gate metal or fixed charge, and the layer was put at the interface by hand. The potentials have no explicit long-range electrostatics. PET-MAD's energies favour large dipoles more than r²SCAN's do, so it probably exaggerates differences between layers. The slab's free faces can set its gap. The melt's height is fixed by an assumed volume for each oxide, which the added thickness mostly repeats.", "note": "This is one small glass. Its step scatters from glass to glass by 0.6 to 1.2 V, depending on the layer, so only the mean of many is a prediction. A state's shares are as our DFT code divides it among the atoms, and another division would give other shares.", "caution": "Some of these results are doubtful; see the notes after them.", "zero_of_the_shifts": "The blank only adds HfO₂ to HfO₂, which should shift nothing, yet its vacuum step lies 0.26 ± 0.05 V from that of the stack with no layer, for an unknown cause. So the zero of these shifts is unsure by about that much, and those from the blank were mostly more negative than the measured ones.", "threshold_shift_of_all_cells_V": {"mean": -0.524, "standard_error": 0.077, "cells": 128, "mean_from_the_stack_with_no_layer": -0.259}, "r2SCAN": {"vacuum_step_hafnia_less_silica_eV": -0.167, "slab_gap_eV": 3.898, "highest_filled_state_shares": {"O": 0.96, "Si": 0.0, "Hf": 0.04, "Sm": 0.0, "Dy": 0.0}, "lowest_empty_state_shares": {"O": 0.63, "Si": 0.07, "Hf": 0.13, "Sm": 0.13, "Dy": 0.02}, "threshold_shift_V": -1.473, "largest_force_left_eV_per_angstrom": 0.199, "dopants": {"Dy": {"effective_coordination_number": 4.86, "oxygen_bond_angstrom": 2.223, "share_of_its_oxygens_on_Si": 0.31, "share_of_its_oxygens_on_Hf": 0.69}, "Sm": {"effective_coordination_number": 5.11, "oxygen_bond_angstrom": 2.296, "share_of_its_oxygens_on_Si": 0.39, "share_of_its_oxygens_on_Hf": 0.61}}, "Si_O_Si_bridges": 43, "oxygens_on_one_Si": 10, "O_O_bonds": 0}, "HSE06_on_that_structure": {"vacuum_step_hafnia_less_silica_eV": -0.201, "slab_gap_eV": 4.907}, "structure_from_the_learned_potentials": {"cell_angstrom": [10.5, 10.5, 29.0], "elements": "O O Si O Si O Si O O O O Si O Si O O Si O O O O O O Si O O O O Si O O O Si Si Si O O Si O O Si O Si O O Si Si O O Si O Si Si O Si Si O O O O O O O O O O O Si O O Si Si O O Hf Hf O O O Hf Hf O O O O Hf Hf O Hf O Hf Hf O O O O O O O Hf Hf O O O O O O O O O Hf Hf O O O Hf Hf O O Hf O Hf O O O O Hf O Hf Hf O Hf Hf O O O O O Hf O Hf O O O O Sm O O O Dy Sm Sm Dy Dy Dy O Sm O O O O O O O", "tags": "00001100111011010101000000110000100001011011001110101111010001100100101011122122111212212221211121221111211112211212122221222111222112221212122111111111111111111111", "positions_angstrom": [[2.664, 7.051, 7.487], [5.564, 3.476, 7.959], [6.219, 0.589, 6.988], [2.446, 10.055, 8.898], [4.416, 4.111, 11.746], [8.041, 10.004, 10.355], [6.163, 3.412, 6.458], [1.375, 8.033, 5.454], [8.324, 3.141, 15.375], [6.794, 6.646, 10.095], [10.497, 7.341, 12.19], [8.824, 4.387, 7.276], [5.405, 8.036, 11.982], [9.439, 0.24, 10.927], [7.292, 1.156, 8.101], [0.927, 5.444, 10.599], [5.41, 6.345, 5.965], [4.147, 7.04, 9.872], [6.736, 7.254, 5.655], [0.554, 0.977, 14.762], [0.376, 8.959, 7.706], [8.032, 5.595, 7.956], [9.531, 3.603, 8.516], [0.558, 3.048, 8.538], [3.46, 4.846, 8.537], [6.916, 9.828, 6.254], [5.146, 5.586, 11.914], [8.852, 1.708, 10.388], [0.179, 8.973, 6.107], [4.008, 6.889, 5.27], [3.392, 2.081, 8.559], [5.607, 4.732, 5.641], [1.3, 4.02, 11.268], [7.649, 8.38, 6.446], [3.836, 6.4, 8.414], [9.908, 4.815, 6.136], [5.872, 1.86, 5.992], [0.323, 10.221, 13.768], [5.21, 6.528, 7.563], [1.308, 7.925, 9.958], [7.371, 1.825, 15.177], [7.77, 8.082, 8.056], [5.417, 6.877, 10.878], [9.386, 6.917, 9.806], [9.162, 8.438, 5.808], [3.307, 0.58, 7.936], [8.006, 6.815, 9.015], [9.862, 0.153, 12.483], [6.26, 1.343, 10.922], [0.934, 4.253, 6.03], [2.831, 4.208, 11.898], [4.21, 3.451, 8.822], [7.472, 0.983, 9.812], [5.216, 3.157, 12.764], [1.048, 9.281, 9.127], [5.892, 1.669, 12.517], [0.987, 2.714, 5.408], [4.759, 3.512, 10.315], [1.383, 4.032, 7.559], [1.86, 5.415, 5.397], [4.829, 0.07, 7.684], [1.246, 2.988, 9.993], [0.174, 10.256, 10.047], [2.594, 0.757, 6.481], [7.766, 3.491, 6.476], [5.941, 2.259, 15.882], [0.278, 0.039, 5.601], [2.464, 6.873, 5.867], [4.687, 0.729, 13.119], [0.528, 1.597, 7.79], [0.247, 6.906, 10.698], [1.073, 1.298, 6.26], [2.187, 0.09, 19.143], [7.091, 5.277, 17.76], [3.181, 5.221, 19.608], [2.246, 8.706, 23.309], [0.775, 8.709, 21.915], [4.019, 2.022, 17.705], [8.746, 8.717, 21.708], [2.248, 1.704, 23.308], [5.963, 6.889, 18.419], [9.641, 5.287, 18.265], [4.643, 6.913, 20.028], [1.1, 10.457, 23.729], [2.585, 3.414, 15.352], [2.247, 5.202, 23.306], [10.163, 3.455, 22.193], [4.425, 8.277, 17.818], [7.5, 5.208, 23.293], [3.545, 6.955, 23.679], [4.91, 6.956, 22.203], [0.47, 7.077, 18.33], [3.544, 10.455, 23.684], [10.015, 6.939, 16.42], [1.852, 8.47, 17.69], [1.783, 5.364, 17.946], [8.746, 1.706, 21.711], [7.148, 1.609, 13.524], [0.778, 5.205, 21.91], [4.908, 10.456, 22.206], [8.274, 5.037, 19.674], [7.542, 6.853, 15.286], [4.527, 10.409, 20.09], [4.666, 3.474, 20.017], [3.492, 8.71, 21.723], [7.185, 8.353, 17.918], [9.899, 7.167, 20.018], [2.137, 3.335, 19.48], [2.791, 10.371, 16.06], [6.022, 8.708, 21.91], [4.911, 3.455, 22.203], [8.863, 5.284, 16.129], [7.472, 3.181, 19.327], [6.024, 1.704, 21.916], [10.063, 9.088, 14.677], [10.165, 6.957, 22.192], [3.255, 8.776, 19.526], [8.797, 6.96, 23.661], [6.354, 10.454, 23.728], [7.499, 8.708, 23.295], [8.75, 5.208, 21.708], [0.465, 3.655, 18.345], [1.1, 3.456, 23.73], [8.795, 10.459, 23.671], [3.496, 1.703, 21.722], [10.215, 1.768, 18.12], [3.312, 8.496, 16.18], [7.904, 0.423, 15.761], [7.502, 1.705, 23.299], [10.162, 10.459, 22.196], [3.544, 3.452, 23.679], [3.455, 1.638, 19.584], [8.789, 1.534, 19.631], [6.024, 5.208, 21.909], [6.355, 3.46, 23.724], [1.102, 6.954, 23.724], [9.871, 3.535, 20.102], [8.795, 3.458, 23.664], [8.452, 8.85, 19.576], [3.496, 5.202, 21.722], [3.058, 5.119, 16.184], [0.778, 1.708, 21.914], [6.356, 6.958, 23.722], [9.912, 10.394, 20.158], [4.558, 8.466, 14.576], [5.792, 3.377, 17.95], [2.302, 6.842, 15.418], [0.085, 3.99, 16.424], [9.707, 5.27, 14.353], [0.357, 7.062, 14.249], [3.791, 9.352, 12.753], [5.822, 6.711, 14.049], [0.836, 10.487, 17.406], [3.862, 1.692, 15.486], [10.494, 3.092, 14.47], [7.5, 0.121, 19.351], [8.374, 8.813, 16.141], [4.362, 5.224, 17.913], [0.421, 3.481, 12.446], [7.308, 6.832, 19.919], [1.73, 9.517, 13.298], [4.735, 5.454, 15.268], [9.77, 8.972, 17.962], [2.115, 7.035, 19.78]]}, "structure_after_r2SCAN": {"cell_angstrom": [10.5, 10.5, 29.0], "elements": "O O Si O Si O Si O O O O Si O Si O O Si O O O O O O Si O O O O Si O O O Si Si Si O O Si O O Si O Si O O Si Si O O Si O Si Si O Si Si O O O O O O O O O O O Si O O Si Si O O Hf Hf O O O Hf Hf O O O O Hf Hf O Hf O Hf Hf O O O O O O O Hf Hf O O O O O O O O O Hf Hf O O O Hf Hf O O Hf O Hf O O O O Hf O Hf Hf O Hf Hf O O O O O Hf O Hf O O O O Sm O O O Dy Sm Sm Dy Dy Dy O Sm O O O O O O O", "tags": "00001100111011010101000000110000100001011011001110101111010001100100101011122122111212212221211121221111211112211212122221222111222112221212122111111111111111111111", "positions_angstrom": [[2.664, 7.051, 7.487], [5.564, 3.476, 7.959], [6.219, 0.589, 6.988], [2.446, 10.055, 8.898], [4.3, 4.043, 11.704], [7.989, 10.007, 10.28], [6.163, 3.412, 6.458], [1.375, 8.033, 5.454], [7.558, 3.267, 15.534], [6.786, 6.62, 10.104], [10.628, 7.324, 12.122], [8.824, 4.387, 7.276], [5.308, 7.94, 12.032], [9.371, 0.242, 10.855], [7.292, 1.156, 8.101], [0.945, 5.445, 10.409], [5.41, 6.345, 5.965], [4.152, 7.045, 9.862], [6.736, 7.254, 5.655], [0.006, 1.008, 14.795], [0.376, 8.959, 7.706], [8.032, 5.595, 7.956], [9.531, 3.603, 8.516], [0.558, 3.048, 8.538], [3.46, 4.846, 8.537], [6.916, 9.828, 6.254], [5.049, 5.495, 11.848], [8.826, 1.709, 10.308], [0.179, 8.973, 6.107], [4.008, 6.889, 5.27], [3.392, 2.081, 8.559], [5.607, 4.732, 5.641], [1.208, 4.054, 11.205], [7.649, 8.38, 6.446], [3.836, 6.4, 8.414], [9.908, 4.815, 6.136], [5.872, 1.86, 5.992], [0.017, 10.265, 13.748], [5.21, 6.528, 7.563], [1.355, 7.941, 9.925], [6.879, 1.798, 15.196], [7.77, 8.082, 8.056], [5.406, 6.836, 10.901], [9.385, 6.963, 9.786], [9.162, 8.438, 5.808], [3.307, 0.58, 7.936], [7.992, 6.815, 9.02], [9.642, 0.221, 12.426], [6.229, 1.372, 10.861], [0.934, 4.253, 6.03], [2.723, 4.191, 11.857], [4.21, 3.451, 8.822], [7.428, 1.0, 9.783], [5.022, 3.079, 12.757], [1.042, 9.294, 9.117], [5.723, 1.604, 12.436], [0.987, 2.714, 5.408], [4.723, 3.44, 10.309], [1.383, 4.032, 7.559], [1.86, 5.415, 5.397], [4.829, 0.07, 7.684], [1.229, 2.95, 9.991], [0.162, 10.235, 10.065], [2.594, 0.757, 6.481], [7.766, 3.491, 6.476], [5.329, 1.936, 15.719], [0.278, 0.039, 5.601], [2.464, 6.873, 5.867], [4.491, 0.619, 12.805], [0.528, 1.597, 7.79], [0.281, 6.901, 10.616], [1.073, 1.298, 6.26], [1.427, 0.301, 18.752], [6.374, 5.547, 17.531], [2.442, 5.45, 19.359], [1.397, 8.892, 23.022], [-0.074, 8.895, 21.629], [2.97, 2.603, 17.261], [7.897, 8.903, 21.422], [1.399, 1.89, 23.022], [5.177, 7.097, 18.213], [8.916, 5.347, 17.944], [3.814, 7.128, 19.791], [0.251, 10.644, 23.443], [1.786, 3.405, 14.757], [1.398, 5.388, 23.02], [9.314, 3.642, 21.906], [3.67, 8.508, 17.59], [6.651, 5.394, 23.006], [2.696, 7.141, 23.392], [4.061, 7.143, 21.916], [-0.288, 7.194, 18.082], [2.694, 10.641, 23.397], [9.342, 6.974, 16.14], [1.048, 8.567, 17.263], [1.065, 5.449, 17.78], [7.898, 1.893, 21.424], [6.918, 1.573, 13.522], [-0.071, 5.391, 21.623], [4.059, 10.642, 21.919], [7.522, 5.267, 19.38], [6.881, 6.694, 15.06], [3.705, 10.649, 19.789], [3.868, 3.639, 19.704], [2.643, 8.896, 21.436], [6.435, 8.502, 17.593], [9.05, 7.2, 19.727], [1.322, 3.492, 19.382], [2.275, 10.512, 15.92], [5.173, 8.894, 21.623], [4.062, 3.642, 21.916], [8.196, 5.263, 15.887], [6.713, 3.395, 19.017], [5.175, 1.891, 21.63], [9.778, 9.041, 14.524], [9.316, 7.143, 21.905], [2.46, 9.033, 19.246], [7.948, 7.146, 23.374], [5.505, 10.64, 23.441], [6.65, 8.894, 23.008], [7.901, 5.395, 21.421], [-0.264, 3.743, 18.174], [0.251, 3.643, 23.443], [7.946, 10.645, 23.385], [2.647, 1.889, 21.436], [9.458, 1.92, 17.879], [2.594, 8.61, 15.946], [7.652, 0.526, 15.78], [6.652, 1.892, 23.012], [9.313, 10.645, 21.909], [2.695, 3.638, 23.392], [2.663, 1.912, 19.278], [7.95, 1.711, 19.337], [5.175, 5.394, 21.622], [5.506, 3.646, 23.437], [0.253, 7.14, 23.438], [9.059, 3.711, 19.841], [7.946, 3.644, 23.377], [7.65, 9.036, 19.291], [2.647, 5.389, 21.436], [2.25, 4.864, 16.054], [-0.071, 1.894, 21.627], [5.507, 7.144, 23.436], [9.086, 10.565, 19.863], [3.933, 8.329, 14.418], [5.096, 3.625, 17.449], [1.867, 6.638, 15.198], [-0.325, 4.119, 16.172], [9.066, 5.207, 14.107], [-0.107, 6.9, 14.174], [3.452, 9.263, 12.438], [5.002, 6.362, 14.115], [0.02, 10.63, 17.046], [3.193, 1.795, 15.177], [10.078, 3.142, 14.265], [6.683, 0.272, 19.064], [7.754, 8.77, 15.825], [3.629, 5.532, 17.708], [0.177, 3.657, 12.305], [6.491, 7.062, 19.7], [1.508, 9.807, 13.311], [4.131, 4.722, 15.354], [9.049, 9.02, 17.736], [1.307, 7.284, 19.47]]}, "notes_on_the_results": {"known_limit": "Where our DFT code holds a lanthanide's 4f shell in the core, it uses pslibrary's PAW files with an added f projector. That projector was set by agreement with VASP, so a repeat in VASP isn't wholly independent. "}, "run_times": ["melt and quench of 2 cells with the learned potential PET-MAD, 64 runs (164 atoms): 3,714 to 6,602 s each on 4 vCPUs (AMD EPYC).", "r²SCAN relaxation in our DFT code, 128 runs (164 atoms): 125 to 1,239 s each on 16 vCPUs (AMD EPYC, Intel Xeon).", "HSE06 single point in our DFT code, 4 runs (164 atoms): 522 to 854 s each on 16 vCPUs (AMD EPYC, Intel Xeon)."]}